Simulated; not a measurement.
{"formula": "K2LiNp2S6", "space_group": "C2/m", "property": "electric field gradients and quadrupole couplings", "method": {"name": "r²SCAN+rVV10", "program": "our DFT code", "known_error": "In our tests on 74 crystals, none a known magnet or with a U, 83 quadrupole couplings lay typically 10% from the measured ones, but small ones can be far off, and in four salts with nearly degenerate d orbitals Fe's Mössbauer splittings were mostly 1.6 to 3 times too large."}, "notes": ["The gradients are for atoms at rest. Vzz is the tensor's principal value of largest size. A coupling is the size of eQVzz/h, for the isotope's tabulated quadrupole moment Q (Stone, IAEA, INDC(NDS)-0833, 2021). A site's number counts its element's sites in the structure's order.", "Spin–orbit coupling is left out, which can move the gradients at and beside Np. In our tests it moved some heavy elements' by next to nothing, and Bi's in Bi₂Se₃ by over half.", "The remaining notes are on the crystal's structure and ground state.", "A partly filled 5f shell has several states in r²SCAN, and a calculation can end in one that is up to 0.1 eV per atom above the lowest, with another gap and another ranking of the magnetic orders.", "The ground state's moments on neptunium are the spins alone, without the orbital moments that spin–orbit coupling brings. The real moments on neptunium, and their order, may be quite different, or they may vanish.", "r²SCAN puts the filled 5f levels of neptunium too high and the empty ones too low, so the real gap may be much wider than r²SCAN's.", "r²SCAN+rVV10 can choose the wrong magnetic order, or give one to a crystal that really has none."], "values": {"sites": {"K": {"Vzz_1e21_V_per_m2": -1.86, "asymmetry": 0.41, "isotope": "39K", "quadrupole_coupling_size_MHz": 2.72, "highest_NQR_line_MHz": 1.39}, "Li": {"Vzz_1e21_V_per_m2": 0.033, "asymmetry": 0.43, "Vzz_axis": "at 65° to its shortest bond (to S)", "isotope": "7Li", "quadrupole_coupling_size_MHz": 0.032, "highest_NQR_line_MHz": 0.016}, "Np": {"Vzz_1e21_V_per_m2": null}, "S1": {"Vzz_1e21_V_per_m2": 1.64, "asymmetry": 0.75, "isotope": "33S", "quadrupole_coupling_size_MHz": 2.75, "highest_NQR_line_MHz": 1.5}, "S2": {"Vzz_1e21_V_per_m2": -1.0, "asymmetry": 0.5, "isotope": "33S", "quadrupole_coupling_size_MHz": 1.68, "highest_NQR_line_MHz": 0.872}}}, "structure": {"cell": {"a": 6.897, "b": 11.823, "c": 7.586, "beta": 106.3}, "sites": [["K", "4g", 0, 0.158, 0], ["Li", "2c", 0, 0, 0.5], ["Np", "4h", 0, 0.333, 0.5], ["S", "4i", 0.2856, 0, 0.31], ["S", "8j", 0.2338, 0.1758, 0.6968]], "relaxed_in": "r²SCAN+rVV10", "starting_structure": "a calculated one from the Alexandria database"}, "ground_state": {"method": "r²SCAN+rVV10", "program": "our DFT code", "energy_above_hull_meV_per_atom": 77, "magnetic_order": "antiferromagnetic"}, "repeats": [{"of": "a calculation of field gradients", "report": ["Where the record gives no value, any figure that this repeat has for it isn't a value either.", "Electric field gradients at Li, by VASP in r²SCAN+rVV10, for the crystal at rest. Vzz is the tensor's principal value of largest size, in 10²¹ V/m², and η its asymmetry. C_Q is the size of eQVzz/h, for ⁷Li, which has spin 3/2 and Q = −40 mb. Every atom is held where it was in our DFT code's calculation of the field gradients.", "Li: Vzz = +0.035 at 69° to its shortest bond (to S) and η = 0.47, so ⁷Li has C_Q = 0.034 MHz and its NQR line at 0.017 MHz.", "Vzz at other sites: K −1.81, Np +18.6, S1 +1.06 (with η = 0.85, so of unsure sign), S2 −1.23 to −0.97. Vzz at Np is unsure, since the f shell may be partly filled, and this calculation can't be relied on for which of its orbitals are filled.", "Spin–orbit coupling is left out, which can move the gradients at and beside Np.", "In our tests in r²SCAN, gradients of under 10²¹ V/m² differed between the two codes by 0.09 × 10²¹ or more at one site in ten.", "The number of sites follows from the structure, which the repeat holds, so it isn't checked."]}], "notes_on_the_results": {"notes": ["In 10²¹ V/m², Vzz comes out as +17.2 (asymmetry 0.40) at Np. That isn't given as a value, since the f shell may be partly filled, and this calculation can't be relied on for which of its orbitals are filled.", "The gradients are those of the magnetic state, whose order, uneven filling of the orbitals or slight distortion can give a site a gradient or an asymmetry that the structure's symmetry forbids. Where it makes a site's atoms differ, the largest is given. Vzz runs from −1.00 to +0.84 at S2. An NQR line leaves out the hyperfine field of that order, which would split it."]}, "run_times": {"this_property": ["Our DFT code, r²SCAN+rVV10 single point with electric field gradients (22 atoms, 80 k-points, spin-polarised): 11 min on 16 vCPUs (Intel Xeon)."]}}